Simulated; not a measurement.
{"formula": "La2AgZn2", "space_group": "P4/mbm", "property": "orbital make-up of the electronic states", "method": {"name": "r²SCAN, with Löwdin's projections of the states", "program": "our DFT code", "known_error": "In our tests on 61 crystals, our DFT code and VASP agreed within 0.05 eV on a centre and 1 point on a share nine times in ten, but another choice of orbitals often changes a share by 10 to 60% of itself, and typically moves a centre by 0.1 eV, or by 0.3 for an early metal's d and 0.7 for a metal's p."}, "notes": ["Our DFT code projects the states on free atoms' orbitals, made orthogonal by Löwdin's method, and our own script averages over energy, so counts and shares are approximate.", "A shell's centre is the mean energy of the middle 80% of its filled states, over all its element's atoms, and its marks are the means around their 10% and 90% points. Its count includes its share of the bonds, so a formally empty shell has one too.", "In our tests against measurement (in arXiv:1505.05245 and arXiv:2007.11150), r²SCAN put the d states of Zn and Cd 1.6 to 3.2 eV too high.", "Energies are from the Fermi level, and states are counted down to −12 eV, or −17 for La 5d and Zn 3d. A shell may have gaps between its marks, so its centre is a mean and needn't be a level. Weight in a distant band can pull a mark far out, and the centre too.", "Densities of states are of both spins, and are converged to about 5%, except beside narrow peaks and in dips. Those at the Fermi level are averaged over about 0.1 eV, so beside a steep edge they take in its tail.", "The rest of the states lies in shells that aren't named, such as most elements' outer s, or in no orbital, as between the atoms. Most metals' empty p shells aren't projected on, so their neighbours' counts and shares take in part of that weight.", "The d shell of La is wide enough to take in part of the neighbours' states, so its weight in the filled states and at the Fermi level can be too high.", "The f shell of La is empty in the free atom, so its count is mixed in from other states, and its weight in the filled states and at the Fermi level depends much on the projection."], "values": {"filled_shells": {"La 5d": {"electrons_per_atom": 2.6, "centre_eV": -1.54, "lower_mark_eV": -4.9, "upper_mark_eV": -0.2}, "La 4f": {"electrons_per_atom": 0.2, "centre_eV": -1.06, "lower_mark_eV": -4.6, "upper_mark_eV": -0.1}, "Ag 4d": {"electrons_per_atom": 9.8, "centre_eV": -4.76, "lower_mark_eV": -5.3, "upper_mark_eV": -4.3}, "Zn 3d": {"electrons_per_atom": 9.9, "centre_eV": -7.27, "lower_mark_eV": -7.5, "upper_mark_eV": -7.1}}, "states_at_the_fermi_level_per_eV_per_atom": 0.81, "mean_states_per_eV_per_atom_in_ranges_from_the_fermi_level": {"−1.5 to 0 eV": 0.68, "−0.3 to 0 eV": 0.86, "0 to 0.3 eV": 0.83, "0 to 1.5 eV": 0.79}, "shares_at_the_fermi_level_percent": {"La 5d": 60, "La 4f": 7, "Ag 4d": 1, "Zn 3d": 1, "the rest": 32}, "states_at_the_fermi_level_per_eV_per_atom_of_its_element": {"La 5d": 1.22, "La 4f": 0.14, "Ag 4d": 0.05, "Zn 3d": 0.011}}, "structure": {"cell": {"a": 7.207, "c": 4.698}, "sites": [["La", "4g", 0.1622, 0.6622, 0], ["Ag", "2b", 0, 0, 0.5], ["Zn", "4h", 0.3667, 0.8667, 0.5]], "relaxed_in": "r²SCAN", "starting_structure": "a calculated one from the Alexandria database"}, "ground_state": {"method": "r²SCAN", "program": "our DFT code", "energy_above_hull_meV_per_atom": 72, "magnetic_order": "none"}, "notes_on_the_results": {"notes": ["Within 1.5 eV of the Fermi level the density of states, per eV and atom and averaged over about 0.1 eV, is highest (1.08) at +0.45 eV. It stays above half of that from −1.03 to +0.93 eV. Within 1.5 eV of the Fermi level it is lowest (0.28) at −1.25 eV."]}, "run_times": {"this_property": ["Our DFT code, r²SCAN single point with density of states (10 atoms, 200 k-points, 1,134-point k-mesh for the density of states): 14 s on 16 vCPUs (AMD EPYC)."]}}